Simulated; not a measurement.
{"formula": "YGe", "space_group": "Pnma", "property": "shifts of the vibrations at Γ with pressure", "method": {"name": "harmonic modes at Γ, from force constants by perturbation theory in r²SCAN, in cells with 2% less and more volume, with the shape and atoms relaxed", "program": "The DFT code, with our own scripts for the modes and their slopes", "known_error": "In our only test on a metal, Sb, the slope was nearly twice the measured one, while in 14 insulators without moments, half of 62 measured slopes, all under 10 cm⁻¹ per GPa, were met within 0.4."}, "notes": ["A Grüneisen parameter is −d ln ν/d ln V, and a slope is that times the frequency over the bulk modulus, both at zero pressure and 0 K.", "In our tests, two codes' Grüneisen parameters differed by up to 0.15 for lines above 170 cm⁻¹, and mostly by up to 0.4 for those from 90 to 150, and none under 90 was compared. For a line near 90 cm⁻¹ that pressure softens fast, they were −5.9 and −4.4.", "In our tests on 20 non-magnetic metals in r²SCAN, 1.5 times the k-points along each axis changed the highest line's Grüneisen parameter by 3% or less in 18, and by 10 and 14% in the other two.", "The k-points can move a metal's low modes far: in our tests a denser mesh raised one by half in one metal, and made a large imaginary one real in another."], "caution": "Some of these results are doubtful; see the notes after them.", "structure": {"cell": {"a": 7.973, "b": 3.941, "c": 5.78}, "sites": [["Y", "4c", 0.1804, 0.25, 0.1188], ["Ge", "4c", 0.0416, 0.25, 0.6426]], "relaxed_in": "r²SCAN", "starting_structure": "a calculated one from the Alexandria database"}, "values": {"highest_mode_slope_cm-1_per_GPa": 4.0, "highest_mode_gruneisen_parameter": 1.64, "least_gruneisen_parameter_of_modes_from_50_cm-1": 0.9, "modes": [{"frequency_cm-1": 96, "symmetry": "B3u", "allowed_in": "infrared", "gruneisen_parameter": 0.9, "slope_cm-1_per_GPa": 1.0, "kinetic_energy_and_motion": "Ge 72%, Y 28%"}, {"frequency_cm-1": 111, "symmetry": "Ag", "allowed_in": "Raman", "gruneisen_parameter": 1.5, "slope_cm-1_per_GPa": 1.9, "kinetic_energy_and_motion": "Ge 56%, Y 44%"}, {"frequency_cm-1": 126, "symmetry": "Ag", "allowed_in": "Raman", "gruneisen_parameter": 1.7, "slope_cm-1_per_GPa": 2.4, "kinetic_energy_and_motion": "Y 90%"}, {"frequency_cm-1": 133, "symmetry": "Au", "allowed_in": "neither Raman nor infrared", "gruneisen_parameter": 1.5, "slope_cm-1_per_GPa": 2.4, "kinetic_energy_and_motion": "Ge 99%"}, {"frequency_cm-1": 134, "symmetry": "B1g", "allowed_in": "Raman", "gruneisen_parameter": 1.4, "slope_cm-1_per_GPa": 2.2, "kinetic_energy_and_motion": "Y 64%, Ge 36%"}, {"frequency_cm-1": 137, "symmetry": "B3g", "allowed_in": "Raman", "gruneisen_parameter": 1.9, "slope_cm-1_per_GPa": 3.0, "kinetic_energy_and_motion": "Y 97%"}, {"frequency_cm-1": 137, "symmetry": "B1u", "allowed_in": "infrared", "gruneisen_parameter": 1.3, "slope_cm-1_per_GPa": 2.1, "kinetic_energy_and_motion": "Y 72%, Ge 28%"}, {"frequency_cm-1": 137, "symmetry": "B2g", "allowed_in": "Raman", "gruneisen_parameter": 1.4, "slope_cm-1_per_GPa": 2.2, "kinetic_energy_and_motion": "Y 61%, Ge 39%"}, {"frequency_cm-1": 152, "symmetry": "Au", "allowed_in": "neither Raman nor infrared", "gruneisen_parameter": 1.4, "slope_cm-1_per_GPa": 2.6, "kinetic_energy_and_motion": "Y 99%"}, {"frequency_cm-1": 158, "symmetry": "B2g", "allowed_in": "Raman", "gruneisen_parameter": 2.1, "slope_cm-1_per_GPa": 3.9, "kinetic_energy_and_motion": "Y 97%"}, {"frequency_cm-1": 163, "symmetry": "B2g", "allowed_in": "Raman", "gruneisen_parameter": 1.5, "slope_cm-1_per_GPa": 2.8, "kinetic_energy_and_motion": "Ge 89%"}, {"frequency_cm-1": 165, "symmetry": "B1u", "allowed_in": "infrared", "gruneisen_parameter": 1.9, "slope_cm-1_per_GPa": 3.7, "kinetic_energy_and_motion": "Ge 53%, Y 47%"}, {"frequency_cm-1": 178, "symmetry": "B3u", "allowed_in": "infrared", "gruneisen_parameter": 1.83, "slope_cm-1_per_GPa": 3.8, "kinetic_energy_and_motion": "Y 70%, Ge 30%"}, {"frequency_cm-1": 178, "symmetry": "B2u", "allowed_in": "infrared", "gruneisen_parameter": 1.55, "slope_cm-1_per_GPa": 3.2, "kinetic_energy_and_motion": "Ge 55%, Y 45%"}, {"frequency_cm-1": 182, "symmetry": "B1u", "allowed_in": "infrared", "gruneisen_parameter": 1.54, "slope_cm-1_per_GPa": 3.3, "kinetic_energy_and_motion": "Ge 74%, Y 26%"}, {"frequency_cm-1": 185, "symmetry": "B3g", "allowed_in": "Raman", "gruneisen_parameter": 2.1, "slope_cm-1_per_GPa": 4.5, "kinetic_energy_and_motion": "Ge 97%; stretches Ge–Ge"}, {"frequency_cm-1": 194, "symmetry": "Ag", "allowed_in": "Raman", "gruneisen_parameter": 1.7, "slope_cm-1_per_GPa": 3.9, "kinetic_energy_and_motion": "Ge 77%, Y 23%; stretches Ge–Ge"}, {"frequency_cm-1": 196, "symmetry": "B1g", "allowed_in": "Raman", "gruneisen_parameter": 2.15, "slope_cm-1_per_GPa": 4.9, "kinetic_energy_and_motion": "Ge 64%, Y 36%; stretches Ge–Ge"}, {"frequency_cm-1": 202, "symmetry": "B3u", "allowed_in": "infrared", "gruneisen_parameter": 1.72, "slope_cm-1_per_GPa": 4.1, "kinetic_energy_and_motion": "Ge 52%, Y 48%"}, {"frequency_cm-1": 203, "symmetry": "B2g", "allowed_in": "Raman", "gruneisen_parameter": 2.12, "slope_cm-1_per_GPa": 5.0, "kinetic_energy_and_motion": "Ge 69%, Y 31%; stretches Ge–Ge"}, {"frequency_cm-1": 205, "symmetry": "Ag", "allowed_in": "Raman", "gruneisen_parameter": 1.64, "slope_cm-1_per_GPa": 4.0, "kinetic_energy_and_motion": "Ge 56%, Y 44%"}], "bulk_modulus_GPa": 85, "percent_change_of_axes_for_1_percent_of_volume": {"a": 0.3, "b": 0.36, "c": 0.34}}, "ground_state": {"method": "r²SCAN", "program": "dft", "energy_above_hull_meV_per_atom": 0, "magnetic_order": "none"}, "notes_on_the_results": {"notes": ["If it's really a metal, free electrons largely hide the infrared lines.", "A separate calculation of its harmonic spectrum, by frozen waves, found no imaginary mode at its own wavevectors."]}, "run_times": {"this_property": ["r²SCAN relaxation in a fixed cell, 6 runs (8 atoms, 490 k-points): from 7 s (3 steps) to 25 s (4 steps) on 16 vCPUs, summing to 93 s.", "r²SCAN DFPT Γ-point phonons with their ground state, 3 runs (8 atoms, 490 k-points): 8.0 to 11 min each on 16 vCPUs (Intel Xeon), summing to 29 min.", "Together these used 8.1 vCPU-hours."]}}